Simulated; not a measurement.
{"formula": "Zr8Fe2Zn", "space_group": "C2/m", "property": "altermagnetism and spin splitting", "method": {"name": "r²SCAN", "program": "dft", "known_error": "Its classing of a given order agreed with a second analysis for all 137 antiferromagnets in our tests, so it is as sure as the calculated order and structure."}, "notes": ["In the calculated order, spins are opposed in all of the Fe–Fe pairs at 3.97 Å and in none at 4.53 Å. The real crystal's pattern can be another.", "The remaining notes are on the crystal's structure and ground state.", "r²SCAN puts the magnetic metals Cr, Fe and Co too low in energy beside many of their compounds, so one that has been made can seem unstable, most of all where that element is among its competing phases.", "r²SCAN can give a metal moments that are too large, or that the real one lacks, and can choose the wrong order."], "structure": {"cell": {"a": 15.387, "b": 4.532, "c": 7.017, "beta": 115.67}, "sites": [["Zr", "4i", 0.0944, 0, 0.465], ["Zr", "4i", 0.1834, 0, 0.9738], ["Zr", "4i", 0.3187, 0, 0.7143], ["Zr", "4i", 0.454, 0, 0.2446], ["Fe", "4i", 0.3109, 0, 0.3593], ["Zn", "2a", 0, 0, 0]], "relaxed_in": "r²SCAN", "starting_structure": "a calculated one from the Alexandria database"}, "values": {"is_altermagnet": false, "largest_spin_moment_within_a_sphere_μB": 1.48}, "ground_state": {"method": "r²SCAN", "program": "dft", "energy_above_hull_meV_per_atom": 122, "magnetic_order": "antiferromagnetic"}, "notes_on_the_results": {"notes": ["It isn't an altermagnet, since a translation takes one spin's atoms to the other's, which makes the two spins' bands the same at every k-point. None of the orders that were searched is one."]}}